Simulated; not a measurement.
{"formula": "La2MgCo9", "space_group": "R3m", "property": "magnetocrystalline anisotropy and orbital moments", "method": {"name": "r²SCAN with spin–orbit coupling, in the projected form, by second variation, summed by tetrahedra, without the spins' canting", "program": "dft", "known_error": "On 20 ferromagnetic metals in our tests, given their measured structures and orders, it had the measured easy direction for 16 and the anisotropy constant within a factor of two for 10, but another order can reverse its sign. r²SCAN has no unique form for spins that can tilt. On 60 random magnets with small cells, in the DFT code but with smearing, older PAW data and coarser k-meshes, the spin–orbit part in its multicollinear form, which we trust less, differed from the projected form's by a median of 21%, and had the other sign for 6."}, "notes": ["The anisotropy field is 2K/M, the magnetic hardness is √(K/μ₀M²), and the bound on the energy product is for a coercivity as large as that field.", "The anisotropy is for 0 K, and includes the dipolar energy. We haven't tested the orbital moments against measurements.", "An element's sites are numbered as they come in the structure.", "The remaining notes are on the crystal's structure and ground state.", "r²SCAN puts the magnetic metals Cr, Fe and Co too low in energy beside many of their compounds, so one that has been made can seem unstable, most of all where that element is among its competing phases.", "r²SCAN can give a metal moments that are too large, or that the real one lacks, and can choose the wrong order."], "structure": {"cell": {"a": 5.138, "c": 23.593}, "sites": [["La", "3a", 0, 0, 0], ["La", "3a", 0, 0, 0.1466], ["Mg", "3a", 0, 0, 0.2864], ["Co", "3a", 0, 0, 0.4721], ["Co", "3a", 0, 0, 0.6448], ["Co", "3a", 0, 0, 0.8149], ["Co", "9b", 0.1623, 0.8377, 0.5593], ["Co", "9b", 0.1703, 0.8297, 0.3955]], "relaxed_in": "r²SCAN", "starting_structure": "a guess, made by putting other elements into another crystal's structure, and relaxing or resizing it with learned potentials"}, "values": {"anisotropy_constant_MJ_per_m3": 2.64, "anisotropy_energy_meV_per_magnetic_atom": 0.33, "easy_axis": "c", "direction_is_clear_of_the_k_point_error": true, "anisotropy_field_T": 7.8, "magnetic_hardness_parameter": 2.14, "bound_on_the_energy_product_kJ_per_m3": 144, "spin_magnetisation_T": 0.85, "orbital_moments_μB": {"spins along c": {"La1": -0.02, "La2": -0.035, "Co1": 0.116, "Co2": 0.084, "Co3": 0.142, "Co4": 0.105, "Co5": 0.091}, "spins along a": {"La1": -0.016, "La2": -0.017, "Co1": 0.076, "Co2": 0.076, "Co3": 0.078, "Co4": 0.091, "Co5": 0.096}}}, "ground_state": {"method": "r²SCAN", "program": "dft", "energy_above_hull_meV_per_atom": 100, "magnetic_order": "ferromagnetic"}, "notes_on_the_results": {"notes": ["Spin–orbit coupling is added to the collinear state by second variation. In r²SCAN the spin moments within atomic spheres are La1 −0.29, La2 −0.24, Mg −0.10, Co1 1.89, Co2 1.82, Co3 1.82, Co4 1.79, Co5 1.62 μB.", "The easy axis is c. Spins at right angles to it, along a, cost 0.329 meV per magnetic atom more, so K = 2.64 MJ/m³, to within about 0.15 from the k-points and how they are summed.", "In meV per magnetic atom, the energy along a less that along c is made of +0.281 from spin–orbit coupling in second variation with smearing, +0.038 from removing the smearing and +0.010 from the dipolar fields between the atoms (without a sample's shape). Half the change in each element's spin–orbit energy is La +0.032, Mg +0.000, Co +0.242. That splits what two elements cause together equally between them, and would add up to the first part if second order were exact.", "Orbital moments are means over a site's atoms, projected on orthogonalised (Löwdin) atomic orbitals, in second variation, and positive where parallel to the atom's spin.", "The dipolar part is summed over the spin density of the run without spin–orbit coupling. It leaves out each atom's field on itself, taking an atom to be all the points that lie nearest to it.", "In its projected form, r²SCAN sees the spin density only along the direction that is being tested, so a tilt of the spins away from that direction has no exchange field. Symmetry lets the spins cant when they lie along some of these directions. The projected form leaves out the energy of that canting, which can exceed the whole anisotropy, and reverse its sign.", "By the DFT code's own check, the state without spin–orbit coupling may be unstable. No lower one was sought, and it could have another anisotropy.", "The finest k-mesh has 6,912 points. The directions' energies are summed on it by tetrahedra, which have no smearing but converge more slowly with the k-mesh. The density, the spin and orbital moments and the elements' shares have a Gaussian smearing of 0.1 eV. The PAW data and the cutoff, of 561 eV, are the defaults of the DFT code."]}, "run_times": {"this_property": ["r²SCAN single point (12 atoms, 256 k-points, spin-polarised): 44 s on 8 vCPUs (Intel Xeon).", "NumPy and SciPy, dipolar sum over the spin density: 5 s on 8 vCPUs (Intel Xeon).", "r²SCAN single point with force-theorem magnetic anisotropy, continued from the converged state, 2 runs (12 atoms, 256 k-points, spin-polarised): 5.6 min (2,048-point k-mesh for the non-self-consistent bands) and 12 min (6,912-point k-mesh for the non-self-consistent bands) on 8 vCPUs (Intel Xeon).", "Together these used 2.5 vCPU-hours."]}}